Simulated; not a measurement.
{"formula": "GeO2", "space_group": "P3_121", "property": "core-level shift in X-ray photoemission", "of": {"line": "O 1s", "reference": "IrO₂, in space group 136"}, "method": {"name": "r²SCAN without spin–orbit coupling, with a core electron taken out of one atom in a supercell of 54 atoms, and the valence electrons relaxed (ΔSCF). Our own script subtracts the reference crystal's result", "program": "VASP 6.6.1, with our DFT code and pydefect 0.10.1 for a charged supercell's images", "known_error": "In our tests on 16 lines of oxides with a gap, 11 shifts were 0.4 to 1.5 eV above the measured ones, by 1.1 on average, and the others, which were Ti's and those of the narrow-gap Bi₂O₂Se, were up to 0.8 below them."}, "notes": ["The hole leaves the supercell charged. The screening part includes a correction of +0.74 eV for its periodic images, with the electrons' permittivity of 2.9 to 3.0 that our DFT code gives in r²SCAN.", "Counted from the valence band's top, as the known error's measurements of such crystals are too, a shift tells as much of that top as of the atom's charge. Counted from the Fermi level, as most spectra are, the line would lie higher by up to that top's real distance from the conduction band. The top is r²SCAN's, whose error differs between kinds of state, so a small shift between two crystals with unlike tops may be the functional's.", "A positive shift is a higher binding energy than the reference's. The initial-state part is from the level's depth in the ground state, and the screening part is positive where the hole is screened less well than in the reference. Satellites, vibrations and surfaces are left out.", "The level's depth is from the crystal's own cell, and the screening part from two runs of the supercell with the same settings, with the hole and without. There the hole's atom is a species of its own, and the others may have softer PAW files.", "The reference was calculated at its measured structure.", "The remaining notes are on the crystal's structure and ground state.", "A real form can lie above another if it is made at high pressure or temperature. DFT can also misrank two forms, as r²SCAN puts rutile above anatase, and hcp Co above bcc.", "The gap in r²SCAN is typically 20 to 30% too narrow, by our tests."], "structure": {"cell": {"a": 4.988, "c": 5.676}, "sites": [["Ge", "3a", 0.4511, 0, "1/3"], ["O", "6c", 0.093, 0.6969, 0.4233]], "relaxed_in": "r²SCAN", "starting_structure": "a measured one from the Crystallography Open Database"}, "values": {"binding_energy_from_the_valence_band_top_eV": 528.69, "binding_energy_shift_eV": -1.31, "initial_state_part_eV": -3.69, "screening_part_eV": 2.38, "counted_from": "the valence band's top", "reference_counted_from": "the Fermi level"}, "ground_state": {"method": "r²SCAN", "program": "our DFT code", "energy_above_hull_meV_per_atom": 58, "magnetic_order": "none"}, "notes_on_the_results": {"notes": ["The remaining notes are on the crystal's structure and ground state.", "The crystal lies 58 meV per atom above another structure of this formula, one from the Materials Project in space group P4_2/mnm."]}, "run_times": {"this_property": ["Our DFT code, r²SCAN DFPT permittivity and Born charges with their ground state (9 atoms, 100 k-points, 100-point k-mesh for the density and further k-points of its own for the field's response): 15 s on 4 vCPUs (AMD EPYC).", "pydefect, image-charge correction: 2 s on 4 vCPUs (Intel Xeon).", "Its runs, timed or not, include those on its reference."]}}